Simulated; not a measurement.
{"formula": "CsTaB2O6", "space_group": "Pmn2_1", "property": "point defect", "of": {"defect": "Ti on Ta's site"}, "method": {"name": "HSE06 supercell at one k-point, with the atoms held where r²SCAN left them after a search in PBEsol, and corrected for its size", "program": "VASP 6.6.1, with our DFT code for the band gap and the permittivities, and pydefect 0.10.1 for the correction"}, "notes": ["Charges from +3 to −2 were calculated, in a supercell of 80 atoms whose images lie 10.9 Å apart. There, at one mean-value k-point, away from Γ, VASP relaxed 20 defect structures with PBEsol, and then, with r²SCAN, the best at each charge that the defect held. A relaxation stops, often at its first step in the second functional, once it is predicted to gain under 4 meV more in the first or 8 meV in the second, and that gain is counted. One that runs out of steps may have up to 50 meV left. The size correction (after Kumagai and Oba) uses a static permittivity of 10 to 22 by axis.", "This Ti has no valence electron left to give once the defect's charge is −1, so at +1 the further holes are on the host's atoms. Only the nearest neighbours are listed, so longer bonds may be left out.", "The remaining notes are on the crystal's structure and ground state.", "In a wide-gap oxide of Ti, V, Nb, Ta, Mo or W, the gap in r²SCAN is typically 0 to 15% below the measured edge of absorption, by our tests."], "caution": "Some of these results are doubtful; see the notes after them.", "structure": {"cell": {"a": 7.606, "b": 3.91, "c": 9.834}, "sites": [["Cs", "2a", 0, -0.0164, 0], ["Ta", "2a", 0, 0.5592, 0.3852], ["B", "4b", 0.1626, 0.4938, 0.6741], ["O", "2a", 0, 0.0382, 0.3827], ["O", "2a", 0, 0.4806, 0.7402], ["O", "4b", 0.1756, 0.5334, 0.5378], ["O", "4b", 0.1914, 0.5368, 0.2517]], "relaxed_in": "r²SCAN", "starting_structure": "a measured one from the Crystallography Open Database"}, "values": {"host_band_gap_eV": 4.94, "stable_charges": [1, 0, -1, -2], "further_charges_may_be_stable": true, "transition_levels": [{"charges": "+1/0", "above_valence_band_eV": 1.3, "below_conduction_band_eV": 3.63}, {"charges": "0/-1", "above_valence_band_eV": 1.36, "below_conduction_band_eV": 3.57}, {"charges": "-1/-2", "above_valence_band_eV": 4.88, "below_conduction_band_eV": 0.05}]}, "ground_state": {"method": "r²SCAN", "program": "our DFT code", "energy_above_hull_meV_per_atom": 0, "magnetic_order": "none"}, "notes_on_the_results": {"notes": ["VASP then ran HSE06 on five of the defect's structures and on the perfect cell, with the atoms held. Those are the states that were stable in r²SCAN or might become so, with any other spin that lay lowest in PBEsol but that neither of the two could hold, and the hybrid hasn't tested any other charge. The valence-band top is the perfect cell's highest level, moved by r²SCAN's step from its k-point to the true top, and the gap of 4.9 eV is HSE06's by our DFT code. These values leave out spin–orbit coupling, which narrows the ground state's gap by 0.05 eV.", "A charge of +2 isn't counted, since in r²SCAN the last carrier at +2 lies on the host, and is repelled by the defect.", "As the Fermi level rises through the gap, the defect's charge seems to go from +2 to +1, then 0, then −1, then −2. (+2/+1) isn't settled, and came out 0.60 eV above the valence-band top and 4.34 eV below the conduction-band bottom. (+1/0) lies 1.30 eV above the valence-band top and 3.63 eV below the conduction-band bottom. (0/−1) lies 1.36 eV above the valence-band top and 3.57 eV below the conduction-band bottom. (−1/−2) lies 4.88 eV above the valence-band top and 0.05 eV below the conduction-band bottom.", "Counting from the valence-band top, the study from r²SCAN's energies, in the same gap, has (+2/+1) at 0.68 eV; (+1/0) at 1.17 eV; (0/−1) at 1.37 eV. Not all of that study's levels are settled.", "At a charge of −1, it has 6 O at 1.83 to 2.08 Å, where Ta had 6 O at 1.87 to 2.04 Å. At a charge of −2, with one unpaired electron and 79% of the atoms' spin on one Ti, it has 6 O at 1.98 to 2.04 Å, where Ta had 6 O at 1.87 to 2.04 Å. At a charge of 0, with one unpaired electron and 78% of the atoms' spin on one O, it has 6 O at 1.85 to 2.04 Å, where Ta had 6 O at 1.87 to 2.04 Å. At a charge of +1, it has 5 O at 1.82 to 1.97 Å, where Ta had 6 O at 1.87 to 2.04 Å (of which 1 O is now 2.49 Å away), and lies 0.4 Å off the site, and one O atom has moved 1.2 Å off its site, and two O have formed a bond of 1.46 Å. At a charge of +2, with one unpaired electron and 57% of the atoms' spin on one O, it has 4 O at 1.75 to 1.97 Å, where Ta had 6 O at 1.87 to 2.04 Å (of which 2 O are now 2.18 to 2.40 Å away), and lies 0.5 Å off the site, and one O atom has moved 1.5 Å off its site, and two O have formed a bond of 1.37 Å.", "At a charge of −2, HSE06 leaves a force of 1.2 eV/Å, net of any in the perfect cell, on an atom, so that state might gain up to some tenths of an eV by relaxing.", "Where Ti has a partly filled d or f shell, its levels are less sure, since its structures and spins come from semilocal functionals, and a hybrid too can misplace such a shell. That near the conduction-band bottom, and at so high a charge, (−1/−2) may not lie in the gap at all, given the error of the correction for the cell's size.", "The charge 0 is stable by only 0.03 eV, which is within this method's error, so it may not be stable at all. In the study in r²SCAN, the last hole at a charge of +1 is bound hardly more deeply, if at all, than one that traps itself in the perfect crystal, which gains 1.06 eV with its self-interaction avoided. So it may belong or pass to the host, and that charge may not be stable. In such a compound of Ta, HSE06's gap may be too wide as well as too narrow, and the levels' depths err with it."], "on_the_method": {"known_error": "Only two deep acceptors' levels were checked, which were 0.06 and 0.13 eV deeper than measured."}}, "run_times": {"this_property": ["Our DFT code, r²SCAN single point (20 atoms, 36 k-points): 14 s on 4 vCPUs (AMD EPYC).", "Our DFT code, HSE06 single point with band energies (20 atoms, 20 k-points, bands at 3 k-points): 68 s on 16 vCPUs (AMD EPYC).", "Our DFT code, r²SCAN single point with band energies (20 atoms, 72 k-points, bands at 4 k-points): 21 s on 4 vCPUs (AMD EPYC).", "Our DFT code, r²SCAN DFPT Γ-point phonons, permittivity and Born charges with their ground state (20 atoms, 36 k-points, further k-points of its own for the field's response): 64 s on 16 vCPUs (AMD EPYC).", "pydefect, finite-size charge corrections, 26 runs: 2 to 3 s each on 4 vCPUs, summing to 66 s.", "Its runs, timed or not, include those on the perfect crystal, and the semilocal search for the defect's structures."]}}